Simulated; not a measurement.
{"formula": "La4SiSe2S", "space_group": "P2/m", "property": "electric field gradients and quadrupole couplings", "method": {"name": "r²SCAN+rVV10", "program": "dft", "known_error": "In our tests on 74 crystals, 83 quadrupole couplings of various elements lay typically 10% from the measured ones, and within 25% four times in five, though small ones can be far off."}, "notes": ["The gradients are for atoms at rest. Vzz is the tensor's principal value of largest size. A coupling is the size of eQVzz/h, for the isotope's tabulated quadrupole moment Q (Stone, IAEA, INDC(NDS)-0833, 2021). A site's number counts its element's sites in the structure's order."], "caution": "Some of these results are doubtful; see the notes after them.", "structure": {"cell": {"a": 7.403, "b": 4.294, "c": 7.492, "beta": 109.34}, "sites": [["La", "2m", 0.2522, 0, 0.7627], ["La", "2n", 0.2457, 0.5, 0.239], ["Si", "1a", 0, 0, 0], ["Se", "1f", 0, 0.5, 0.5], ["Se", "1g", 0.5, 0, 0.5], ["S", "1e", 0.5, 0.5, 0]], "relaxed_in": "r²SCAN+rVV10", "starting_structure": "a calculated one from the Alexandria database"}, "values": {"sites": {"La1": {"Vzz_1e21_V_per_m2": -6.28, "asymmetry": 0.02, "Vzz_axis": "along its bonds to Se and Si", "isotope": "139La", "quadrupole_coupling_size_MHz": 31.3, "highest_NQR_line_MHz": 6.7}, "La2": {"Vzz_1e21_V_per_m2": 6.07, "asymmetry": 0.17, "Vzz_axis": "along its bonds to S and Se", "isotope": "139La", "quadrupole_coupling_size_MHz": 30.2, "highest_NQR_line_MHz": 6.46}, "Si": {"Vzz_1e21_V_per_m2": 0.23, "asymmetry": 0.25}, "Se1": {"Vzz_1e21_V_per_m2": -2.13, "asymmetry": 0.56}, "Se2": {"Vzz_1e21_V_per_m2": -2.0, "asymmetry": 0.51}, "S": {"Vzz_1e21_V_per_m2": -1.03, "asymmetry": 0.28, "isotope": "33S", "quadrupole_coupling_size_MHz": 1.72, "highest_NQR_line_MHz": 0.872}}}, "ground_state": {"method": "r²SCAN+rVV10", "program": "dft", "energy_above_hull_meV_per_atom": 10, "magnetic_order": "none"}, "notes_on_the_results": {"notes": ["At Si, Se1, Se2 and S, a coarser mesh of k-points may change the gradient by up to a quarter, or by 0.04 × 10²¹ V/m² where it is small."]}, "run_times": {"this_property": ["r²SCAN+rVV10 single point with electric field gradients, 2 runs (8 atoms): 12 s (864 k-points) and 50 s (1,760 k-points) on 16 vCPUs."]}}